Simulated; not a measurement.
{"formula": "KBrCl", "space_group": "C2/m", "property": "spin–orbit splittings at the band edges", "method": {"name": "r²SCAN with spin–orbit coupling", "program": "dft", "known_error": "In our tests on 11 semiconductors with no atom heavier than tellurium, r²SCAN's split-off energies were typically 5% under the measured ones (in Carrier and Wei, arXiv:cond-mat/0403409), while its gaps are usually too narrow, and its spin splittings have had only one test against measurement (Sakano et al., arXiv:1205.3005)."}, "notes": ["The bands, and so the gap, were made self-consistent with spin–orbit coupling, with no atom moved.", "The crystal has an inversion, which with time reversal keeps every level twofold, so no band's spins are split.", "Coordinates of k are in the reciprocal axes of the conventional cell.", "The remaining notes are on the crystal's structure and ground state.", "The gap of a halide in r²SCAN+rVV10 is typically 25 to 35% too narrow, by our tests."], "values": {"r²SCAN_gap_without_the_coupling_eV": 2.69, "r²SCAN_gap_with_the_coupling_eV": 2.62, "valence_top_at": "near k = (0.83, 0, −0.17)", "conduction_bottom_at": "zone-boundary point k = (1, 0, 0)", "valence_spin_splitting_meV": 0, "valence_spin_splitting_coefficient_α_eV_Å": 0, "conduction_spin_splitting_meV": 0, "conduction_spin_splitting_coefficient_α_eV_Å": 0}, "structure": {"cell": {"a": 20.871, "b": 4.337, "c": 4.351, "beta": 92.08}, "sites": [["K", "4i", 0.165, 0, 0.2319], ["Br", "4i", 0.4464, 0, 0.0919], ["Cl", "4i", 0.3149, 0, 0.2712]], "relaxed_in": "r²SCAN+rVV10", "starting_structure": "a calculated one from the Alexandria database"}, "ground_state": {"method": "r²SCAN+rVV10", "program": "dft", "energy_above_hull_meV_per_atom": 16, "magnetic_order": "none"}, "notes_on_the_results": {"notes": ["Without the coupling, neither edge is a threefold level that lies clear of the other bands, so no split-off energy is given."]}, "run_times": {"this_property": ["r²SCAN single point, 2 runs (6 atoms): 4 s (60 k-points) and 8 s (200 k-points) on 4 vCPUs (AMD EPYC).", "r²SCAN single point with band energies, 2 runs (6 atoms, 60 k-points): 5 s (bands at 16 k-points) and 8 s (bands at 99 k-points) on 4 vCPUs (AMD EPYC).", "r²SCAN+SOC single point with band energies (6 atoms, 60 k-points, with a search for the band edges over many further k-points): 8 s on 16 vCPUs (Intel Xeon).", "Together these used 3.8 vCPU-minutes."]}}